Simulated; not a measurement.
{"step": "CCH2OH* → CH2C* + OH*", "face": "Co(0001)", "about": "Part of a network of reactions for the thermal atomic layer deposition of Co on itself. The slab was cut from the crystal at rev-vdW-DF2's lattice (a = 2.478, c = 4.003 Å), and is 6.0 Å thick, with its lowest 50% of atoms held. It's a magnet in rev-vdW-DF2, with up to 1.7 μB on an atom, and the learned potentials that proposed its structures take no spin. In rev-vdW-DF2's tests of this slab with Cl, CO and an adatom, a finer k-mesh than the energies' moved an energy of adsorption by up to 0.02 eV (1.2%), a wider cell (where the site was the same) by 0.01 eV (0.7%), and more held layers by 0.02 eV (0.9%), where the percentages are of those energies' mean size. r²SCAN+rVV10 makes the clean slab a stronger magnet than rev-vdW-DF2 does (1.80 μB an atom against 1.67), and can stand apart on it: counted from CH₄ and H₂, it puts a C atom 0.67 eV higher, against at most 0.13 on the pure metals without spin.", "method": "Plane-wave PAW DFT in our DFT code. rev-vdW-DF2 made the structures and vibrations, from starts that learned potentials proposed, and r²SCAN+rVV10, optB88-vdW and RPBE are single points on those structures. optB88-vdW is close kin to rev-vdW-DF2, so their agreement shows little, and RPBE has no dispersion, so it binds large fragments too weakly. A star marks what is adsorbed. Each fragment is alone in its cell on a clean face, where a film that grows is crowded and rough. Energies are electronic, with no zero-point energy unless they say so. The slab is Co64, with its lowest 32 atoms held, in a cell of 0.85 nm² by 22.5 Å, with a dipole correction. Its k-mesh is 2×2 shifted for structures and 3×3 shifted for energies, which are extrapolated from a Gaussian smearing of 0.2 eV. Each energy had a search for lower electronic states. rev-vdW-DF2's also tested for a magnet, and the other methods have spin only where it found one. Wavenumbers are with the slab held still, so by the reduced mass the stretch of a bond to one of its atoms is too low, by up to about half where that atom is much the lighter. Reactants and products are each at their lowest found, and apart, from runs that aren't among those timed here. Atoms count as bonded within 1.22 times the sum of their covalent radii plus 0.1 Å, and hollows of different stacking aren't told apart.", "search": "The learned potential PET-MAD began 18 scans and 40 guesses with the bonds half made, and refined the lowest, which it also tried at 24 other places. Another learned potential climbed from 32 copies of the lowest tops. DFT tried 3 of the lowest paths, and a lower one may exist. Moves between sites and conformers are taken to be faster than the step. One calculator jumped between all these structures, which is the likely cause of any warning on its trajectory's energy.", "known_errors": ["Against 15 barriers of small molecules on Ru, Rh, Ir and NiAl, derived from measurements (three are those of functionals that match molecular beams, one of them RPBE), the mean absolute error was 0.41 eV (46% of the mean size) in rev-vdW-DF2, 0.50 (55%) in r²SCAN+rVV10, 0.35 (39%) in optB88-vdW and 0.16 (18%) in RPBE. On average rev-vdW-DF2 put the 7 from the gas 0.56 eV (77%) too low, the 5 splittings on the surface 0.29 eV (31%) too low and the 3 recombinations 0.28 eV (22%) too high. In rev-vdW-DF2, 29 differences between them of over 0.2 eV (0.87 on average) were 58% off, and 86% had the right sign. So rev-vdW-DF2 missed our pass mark (0.2 eV and 25%, with differences under 50% off and 85% right in sign). RPBE met it. Trends between faces are barely tested. No measured case had a halogen, a precursor or a large ligand, or was on Mo or a silicide.", "A random 162 steps were searched again on PET-MAD alone, about three times as hard and from another seed. In rev-vdW-DF2 its top was over 0.1 eV lower (about 14% of a typical barrier) in 24, and that much higher in 11. Only 10 of the lower ones were converged saddles that lead to the products, and those were at most 0.5 eV lower.", "As a test of the program alone, VASP made r²SCAN+rVV10 single points on the same structures for 1099 steps of smaller fragments without spin. Its barriers differed from our DFT code's by a mean 0.004 eV (0.6% of their mean size), and by at most 0.03."], "outcome": "The top is a saddle that was converged on DFT's forces, with a negative curvature along its mode. DFT relaxations from its two sides gave the structures before and after it. Those could stop at 0.05 eV/Å, so either may be a shelf and no true minimum.", "top_above_the_reactants_eV": {"rev-vdW-DF2": 0.65, "r²SCAN+rVV10": 0.51, "optB88-vdW": 0.62, "RPBE": 0.91, "range": "0.40 eV, 59% of their mean size (0.14 eV without RPBE)"}, "reaction_energy_eV": {"rev-vdW-DF2": -0.79, "r²SCAN+rVV10": -1.17, "optB88-vdW": -0.79, "RPBE": -0.46, "range": "0.71 eV, 88% of their mean size (0.38 eV without RPBE)", "signs": "agree"}, "rates": {"about": "By transition-state theory, at kT/h over the highest in free energy of the top and the two sides, with no tunnelling, diffusion or count of equivalent paths. Where two fragments meet, a constant is per site, and is to be multiplied by both coverages. The adsorbate's atoms vibrate harmonically on a rigid slab, with imaginary modes and those under 50 cm⁻¹ raised to that, which understates the entropy of what is loosely bound.", "°C": [200, 300, 400], "forward": {"rev-vdW-DF2_zero_point_change_to_the_top_eV": -0.08, "rev-vdW-DF2_prefactor_over_the_top_at_300_°C_per_s": "1.5e+12", "log10_rate_constant_per_s": {"rev-vdW-DF2": [6.1, 7.2, 8.0], "r²SCAN+rVV10": [7.6, 8.4, 9.0], "optB88-vdW": [6.4, 7.4, 8.2], "RPBE": [3.3, 4.9, 6.0], "range": [4.3, 3.5, 3.0], "range_without_RPBE": [1.5, 1.2, 1.0]}}, "backward": {"rev-vdW-DF2_zero_point_change_to_the_top_eV": 0.0, "rev-vdW-DF2_prefactor_over_the_top_at_300_°C_per_s": "8.3e+12", "log10_rate_constant_per_s": {"rev-vdW-DF2": [-2.3, 0.3, 2.2], "r²SCAN+rVV10": [-5.0, -1.8, 0.4], "optB88-vdW": [-2.1, 0.5, 2.3], "RPBE": [-1.7, 0.9, 2.7], "range": [3.3, 2.7, 2.3], "range_without_RPBE": [2.9, 2.3, 1.9]}}}, "in_rev-vdW-DF2": {"apart": {"CCH2OH*": "C to 3 Co", "CH2C*": "C to 3 Co; C to 1 Co", "OH*": "O to 3 Co"}, "along_the_path": {"before": {"eV_against_the_top_on_the_structures_mesh": -0.63, "parting_C2–O5_Å": 1.43, "bonded": "C to 3 Co"}, "top": {"eV_against_the_top_on_the_structures_mesh": 0.0, "parting_C2–O5_Å": 1.86, "bonded": "C to 3 Co; O to 1 Co"}, "after": {"eV_against_the_top_on_the_structures_mesh": -1.32, "parting_C2–O5_Å": 3.34, "bonded": "C to 3 Co; C to 1 Co; O to 3 Co"}}, "at_the_top": {"bonds_to_the_slab_Å": {"C1–Co(s)": [1.89, 1.9, 1.9], "O5–Co(s)": [2.07]}, "own_bonds_Å": {"C1–C2": 1.42, "C2–H3": 1.1, "C2–H4": 1.1, "O5–H6": 0.98}, "bader_charge_e": -0.76, "bader_charges_e": {"C1": -0.55, "C2": 0.13, "H3": 0.07, "H4": 0.06, "O5": -1.0, "H6": 0.53}, "work_function_eV": {"clean": 5.21, "with_it": 4.34}, "d_band_centre_of_the_bonded_atoms_when_clean_eV": -1.39, "moment_of_the_cell_μB": {"clean": 106.89, "with_it": 105.39}, "largest_move_of_a_slab_atom_Å": 0.12, "wavenumbers_cm-1": "444i 111 176 197 293 372 402 448 503 764 859 952 1052 1161 1386 2981 3060 3493", "structure_Å": "C1 0.00 0.00 1.21; C2 -0.33 -0.66 2.43; H3 -1.23 -0.34 2.97; H4 0.49 -1.02 3.06; O5 -0.90 -2.33 1.84; H6 -0.88 -3.01 2.56; Co(s) -1.26 -0.60 -0.08; Co(s) 0.05 1.54 0.12; Co(s) 1.33 -0.63 0.01; Co(s) 0.07 -2.80 0.08"}}, "run_times": ["a search for a fragment's poses with the learned potential PET-MAD (70 atoms): 374 s on 16 vCPUs (AMD EPYC).", "a search for a step's saddles with the learned potential PET-MAD (70 atoms): 1,131 s on 16 vCPUs (AMD EPYC).", "rev-vdW-DF2 search for a saddle and its ends in our DFT code, with the learned potential PET-MAD choosing the steps, 2 runs (70 atoms): 990 to 2,116 s each on 16 vCPUs (AMD EPYC, Intel Xeon).", "rev-vdW-DF2 relaxation of a slab in our DFT code (64 atoms): 82 s on 16 vCPUs (Intel Xeon).", "rev-vdW-DF2 single point on a slab in our DFT code, with a search for lower electronic states, 3 runs (64 to 70 atoms): 138 to 294 s each on 16 vCPUs (Intel Xeon).", "r²SCAN+rVV10 single point on a slab in our DFT code, with a search for lower electronic states, 2 runs (64 to 70 atoms): 241 to 334 s each on 16 vCPUs (AMD EPYC).", "optB88-vdW single point on a slab in our DFT code, with a search for lower electronic states, 2 runs (64 to 70 atoms): 277 to 518 s each on 16 vCPUs (Intel Xeon).", "RPBE single point on a slab in our DFT code, with a search for lower electronic states, 2 runs (64 to 70 atoms): 124 to 268 s each on 16 vCPUs (AMD EPYC, Intel Xeon).", "searches for saddles and their ends with a learned potential, and not DFT (70 atoms): 16 s on one shared H100.", "rev-vdW-DF2 force constants of an adsorbate by finite differences in our DFT code (70 atoms): 935 s on 16 vCPUs (AMD EPYC)."]}